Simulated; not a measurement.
{"formula": "Ba2AgAu3Ge4", "space_group": "P-4m2", "property": "relaxed structure and formation energy", "method": {"name": "r²SCAN", "program": "our DFT code", "known_error": "On alloys and other crystals with few anions or none in our tests, it missed measured formation enthalpies by 0.05 eV per atom and volumes by 1.5% on average. Its competing phases and elements may have used any of our builds. Put on one zero, their energies agreed within 0.13 meV per atom in nine of ten, but about one magnetic run in fifty ended in another state."}, "notes": ["A learned potential took the relaxation's first steps, and DFT finished it. No distortion of lower symmetry was looked for, except any that an order of spins or orbitals brings, so the crystal may be unstable against one.", "The values with spin–orbit coupling rest on a further run, with no atom moved. All the others leave it out. In our tests on six compounds, our DFT code and VASP differed by 0.01 eV per atom on average in the coupling's effect on the formation energy.", "The hull is built from a list of measured and predicted phases of these elements, in the same method. Most of those were relaxed by a learned potential and then loosely by DFT, which in a few left the potential's cell as it was.", "In our tests the cohesive energies of 22 transition metals missed by 0.4 eV per atom on average, and a compound carries its elements' errors in proportion.", "The states at the Fermi level are averaged over about 0.1 eV.", "A label such as Au1 counts that element's sites, in the structure's order.", "The formation energy is relative to bcc Ba, fcc Ag, fcc Au and diamond Ge.", "Our list of phases has no other structure of this formula, so none was compared."], "values": {"formation_energy_eV_per_atom": -0.482, "energy_above_hull_meV_per_atom": 21, "cohesive_energy_eV_per_atom": 3.76, "band_gap_eV": 0.0, "states_at_fermi_level_per_eV_per_atom": 0.4, "unenhanced_sommerfeld_coefficient_mJ_per_K2_per_mol_of_atoms": 0.95, "density_g_per_cm3": 9.21, "volume_Å3_per_atom": 22.79, "magnetic_order": "none", "formation_energy_with_spin_orbit_eV_per_atom": -0.497, "band_gap_with_spin_orbit_eV": 0.0, "states_at_fermi_level_with_spin_orbit_per_eV_per_atom": 0.41, "dimensions_of_bonding": 3, "is_polar": false, "nearest_neighbours_Å": {"Au–Ge": 2.65, "Ag–Ge": 2.69, "Ba–Ge": 3.51}, "neighbours": {"Ba": "8 Ge (4 at 3.51 and 4 at 3.54 Å), 2 Ag at 3.53 Å and 6 Au at 3.53 Å [1 more Ge at 4.06 Å]", "Ag": "4 Ge at 2.69 Å, 4 Au at 3.26 Å and 4 Ba at 3.53 Å", "Au1": "4 Ge at 2.69 Å, 4 Ag at 3.26 Å and 4 Ba at 3.53 Å", "Au2": "5 Ge (1 at 2.65 and 4 at 2.66 Å) and 4 Ba at 3.53 Å", "Ge1 and Ge2": "4 Au at 2.66 Å, 4 Ge at 3.26 Å and 4 Ba at 3.54 Å", "Ge3": "3 Au (1 at 2.65 and 2 at 2.69 Å), 2 Ag at 2.69 Å and 4 Ba at 3.51 Å [1 more Ba at 4.06 Å]"}, "lowest_mixture_of_other_formulas": [{"formula": "BaAu3Ge", "space_group": "P4/nmm", "share_of_atoms": 0.38, "formation_energy_eV_per_atom": -0.582, "structure_is_by_analogy": true}, {"formula": "Ba4Au3Ge20", "space_group": "Pm-3n", "share_of_atoms": 0.266, "formation_energy_eV_per_atom": -0.365, "structure_is_from": "the Materials Project"}, {"formula": "Ba2AuGe3", "space_group": "Fmmm", "share_of_atoms": 0.254, "formation_energy_eV_per_atom": -0.731, "structure_is_from": "OQMD"}, {"formula": "Ag", "share_of_atoms": 0.1}], "energy_above_that_mixture_meV_per_atom": 21}, "structure": {"cell": {"a": 4.611, "c": 10.718}, "sites": [["Ba", "2g", 0, 0.5, 0.2495], ["Ag", "1a", 0, 0, 0], ["Au", "1b", 0.5, 0.5, 0], ["Au", "2g", 0, 0.5, 0.6233], ["Ge", "1c", 0.5, 0.5, 0.5], ["Ge", "1d", 0, 0, 0.5], ["Ge", "2g", 0, 0.5, 0.8707]], "relaxed_in": "r²SCAN", "before_relaxation": {"source": "a calculated one from the Alexandria database", "space_group": "P-4m2", "cell": {"a": 4.653, "c": 10.883}, "sites": [["Ba", "2g", 0, 0.5, 0.2483], ["Ag", "1a", 0, 0, 0], ["Au", "1b", 0.5, 0.5, 0], ["Au", "2g", 0, 0.5, 0.625], ["Ge", "1c", 0.5, 0.5, 0.5], ["Ge", "1d", 0, 0, 0.5], ["Ge", "2g", 0, 0.5, 0.8701]]}}, "notes_on_the_results": {"notes": ["No lower state came from starting with parallel spins."]}, "run_times": {"relaxation_and_ground_state": ["The learned potential PET-MAD, first guess at the structure, which DFT may not use (10 atoms): 17 s on 4 vCPUs (AMD EPYC).", "Our DFT code, r²SCAN single point, 5 runs (10 atoms): from 13 s (144 k-points, light settings) to 34 s (384 k-points) on 4 vCPUs (AMD EPYC), summing to 1.9 min.", "Our DFT code, r²SCAN relaxation (10 atoms, 192 k-points, 5 steps): 14 s on 16 vCPUs (AMD EPYC).", "Our DFT code, r²SCAN single point with band energies (10 atoms, 196 k-points, bands at 121 k-points): 19 s on 16 vCPUs (AMD EPYC).", "Our DFT code, r²SCAN single point with density of states (10 atoms, 147 k-points, 1,176-point k-mesh for the density of states): 18 s on 16 vCPUs (AMD EPYC).", "Our DFT code, r²SCAN+SOC single point with density of states (10 atoms, 147 k-points, 1,176-point k-mesh for the density of states): 52 s on 16 vCPUs (AMD EPYC).", "Together these used 36 vCPU-minutes."]}}